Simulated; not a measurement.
{"material": "amorphous SiO₂/largely crystalline HfO₂ with an oxide layer of 50% Rb and 50% Zr", "family": "dipole layers between amorphous silica and largely crystalline hafnia", "design": {"dopant": "Rb", "codopant": "Zr", "share": 50}, "added_cations_1e14_per_cm2": {"Rb": 3.63, "Zr": 3.63}, "method": "Learned potentials made this structure. NEP89 quenched the two films, and PET-MAD relaxed them, and then, with every mass set to 25 u, melted the middle of the stack at 5000 K, held it at 3200 K for 4.5 ps, cooled it to 1400 K in 9 ps and then to 100 K, and relaxed it. r²SCAN at 500 eV (PAW, Γ point, dipole correction) then relaxed it for up to 12 steps, towards 0.12 eV/Å. Atoms tagged 0 stayed where the potentials put them, and those tagged 2 moved as one body. The undoped stacks' and crystalline oxides' values were calculated beforehand in the DFT code, with the same PAW files. A threshold shift is the vacuum step of a blank, which is the same stack with a layer of HfO₂, less this stack's.", "check_against_measurements": "This method missed its check: for six elements, differences between mean shifts were 0.32 V off, where 0.25 was allowed and predicting no change gives 0.44. That supports a large change's direction, and not its size. The other quantities are unchecked. No measured shift was compared for Rb. No measured shift was compared for Zr.", "limits": "There is no silicon channel, gate metal or fixed charge, and the layer was put at the interface by hand. The potentials have no explicit long-range electrostatics. PET-MAD's energies favour large dipoles more than r²SCAN's do, so it probably exaggerates differences between layers. The slab's free faces can set its gap. The melt's height is fixed by an assumed volume for each oxide, which the added thickness mostly repeats.", "note": "This is one small glass. Its step scatters from glass to glass by 0.6 to 1.2 V, depending on the layer, so only the mean of many is a prediction. A state's shares are as the DFT code divides it among the atoms, and another division would give other shares.", "zero_of_the_shifts": "The blank only adds HfO₂ to HfO₂, which should shift nothing, yet its vacuum step lies 0.26 ± 0.05 V from that of the stack with no layer, for an unknown cause. So the zero of these shifts is unsure by about that much, and those from the blank were mostly more negative than the measured ones.", "threshold_shift_of_all_cells_V": {"mean": -1.13, "standard_error": 0.084, "cells": 127, "mean_from_the_stack_with_no_layer": -0.869}, "r2SCAN": {"vacuum_step_hafnia_less_silica_eV": -0.679, "slab_gap_eV": 3.906, "highest_filled_state_shares": {"O": 0.94, "Si": 0.0, "Hf": 0.06, "Rb": 0.0, "Zr": 0.0}, "lowest_empty_state_shares": {"O": 0.46, "Si": 0.02, "Hf": 0.34, "Rb": 0.03, "Zr": 0.15}, "threshold_shift_V": -0.492, "largest_force_left_eV_per_angstrom": 0.043, "dopants": {"Rb": {"effective_coordination_number": 6.38, "oxygen_bond_angstrom": 2.977, "share_of_its_oxygens_on_Si": 0.48, "share_of_its_oxygens_on_Hf": 0.56}, "Zr": {"effective_coordination_number": 5.02, "oxygen_bond_angstrom": 2.061, "share_of_its_oxygens_on_Si": 0.32, "share_of_its_oxygens_on_Hf": 0.68}}, "Si_O_Si_bridges": 44, "oxygens_on_one_Si": 8, "O_O_bonds": 0}, "structure_from_the_learned_potentials": {"cell_angstrom": [10.5, 10.5, 29.0], "elements": "O O O O O Si Si O O O O O O O Si O O Si O O O Si Si Si Si O O Si O O O Si O Si O O O O O O O Si O O O Si O Si O O Si Si O O Si O Si O O Si Si O O O Si O Si O O Si O Si Hf Hf Hf Hf Hf O O O O Hf O O Hf O Hf Hf Hf O O O O Hf O Hf O O O O O O O O O O O O O O O Hf Hf O Hf O Hf O O O Hf O Hf O O O O Hf O Hf O Hf Hf Hf O O O O O O O O O Hf O O O Rb O Zr O O Zr O Rb Rb O Zr O O Rb Zr", "tags": "111011110011111000011110100010110000011011011000010000010010110001100001212121212122212122111222111222212211211212212212111122111111212212212211111111111111111111", "positions_angstrom": [[6.051, 2.857, 15.546], [4.859, 7.621, 11.451], [2.218, 4.433, 9.922], [6.349, 4.383, 5.649], [7.117, 8.926, 9.271], [3.408, 8.322, 11.823], [2.153, 3.782, 11.456], [6.101, 8.706, 17.712], [3.03, 7.819, 6.001], [0.044, 4.913, 8.379], [10.19, 0.329, 9.778], [9.37, 3.238, 9.806], [8.652, 9.74, 11.605], [2.637, 7.565, 13.007], [2.352, 0.515, 11.425], [4.617, 9.996, 6.169], [5.6, 1.878, 5.655], [1.66, 4.864, 8.435], [2.139, 3.711, 7.403], [3.056, 4.607, 12.513], [2.461, 8.173, 10.507], [6.025, 6.625, 10.842], [2.488, 9.175, 9.238], [7.954, 4.515, 5.913], [5.868, 2.733, 17.139], [3.749, 8.804, 8.35], [10.024, 2.492, 7.335], [2.183, 3.877, 5.782], [5.821, 5.093, 11.288], [4.959, 3.397, 7.728], [0.892, 10.456, 11.997], [9.563, 3.297, 11.414], [3.728, 3.622, 5.352], [8.817, 10.15, 6.049], [9.662, 0.844, 5.317], [1.021, 2.878, 5.187], [1.15, 9.013, 8.348], [4.558, 2.734, 10.25], [6.184, 6.57, 9.222], [2.187, 6.271, 7.84], [0.541, 3.905, 11.778], [5.857, 3.436, 11.095], [5.723, 0.973, 8.128], [9.568, 8.3, 9.734], [2.543, 0.192, 9.835], [6.803, 7.678, 8.2], [1.872, 5.429, 5.374], [10.202, 9.527, 8.831], [5.679, 7.827, 7.031], [6.08, 2.799, 12.535], [5.149, 3.364, 6.1], [10.038, 2.383, 5.707], [9.385, 9.998, 7.55], [8.171, 4.303, 7.528], [5.798, 0.552, 6.546], [6.799, 2.96, 9.78], [9.48, 3.697, 8.276], [8.848, 3.365, 5.167], [8.397, 1.542, 14.467], [4.233, 8.568, 6.836], [8.157, 8.6, 10.502], [9.474, 1.735, 11.896], [7.244, 10.468, 6.166], [8.555, 5.945, 5.396], [9.135, 7.288, 6.116], [2.412, 2.113, 11.687], [5.498, 2.428, 8.907], [8.223, 7.359, 7.475], [0.26, 7.228, 6.293], [1.817, 6.752, 6.329], [8.934, 8.699, 5.314], [9.921, 0.314, 11.371], [0.912, 1.28, 23.397], [5.458, 4.682, 19.717], [3.506, 3.03, 22.312], [2.467, 9.899, 18.468], [8.754, 6.53, 22.289], [3.766, 2.858, 20.194], [2.39, 4.779, 22.017], [6.363, 2.98, 20.24], [7.635, 4.781, 22.004], [2.594, 3.19, 18.539], [4.877, 3.034, 23.786], [7.319, 10.024, 23.822], [6.171, 1.279, 23.408], [9.001, 10.135, 20.109], [3.507, 6.532, 22.309], [10.116, 8.601, 16.446], [8.752, 10.03, 22.288], [2.063, 3.028, 23.833], [6.646, 1.45, 17.877], [3.595, 5.126, 19.034], [5.992, 6.588, 19.806], [6.172, 4.78, 23.406], [10.121, 3.03, 23.764], [0.916, 4.778, 23.399], [9.015, 6.516, 20.226], [9.033, 8.389, 18.198], [4.358, 2.282, 17.732], [4.916, 1.286, 21.827], [4.917, 8.28, 21.825], [7.32, 6.53, 23.82], [2.062, 6.53, 23.826], [8.442, 9.851, 16.25], [7.636, 8.28, 22.001], [10.163, 1.284, 21.807], [3.435, 9.858, 16.618], [0.311, 2.754, 15.76], [10.164, 8.284, 21.809], [1.449, 5.325, 14.619], [1.78, 1.295, 18.306], [6.173, 8.278, 23.404], [10.443, 4.735, 15.933], [7.32, 3.031, 23.822], [0.915, 8.281, 23.396], [1.737, 4.594, 17.334], [3.505, 10.033, 22.308], [4.876, 10.033, 23.78], [0.984, 9.909, 19.873], [2.061, 10.031, 23.83], [5.355, 8.453, 19.637], [9.098, 2.965, 20.18], [5.327, 1.456, 19.726], [6.421, 10.174, 19.845], [10.122, 6.531, 23.763], [4.876, 6.532, 23.785], [0.984, 6.401, 19.628], [9.716, 1.137, 15.904], [1.147, 8.302, 17.851], [2.32, 6.378, 18.104], [9.457, 1.071, 17.956], [9.998, 4.742, 19.665], [8.753, 3.031, 22.289], [10.476, 1.357, 19.696], [2.388, 1.282, 22.014], [10.164, 4.778, 21.811], [3.844, 10.145, 19.967], [2.391, 8.284, 22.016], [4.914, 4.785, 21.826], [0.486, 10.185, 15.546], [10.12, 10.036, 23.762], [7.635, 1.28, 22.011], [3.096, 6.71, 16.237], [10.309, 8.15, 19.719], [9.994, 6.887, 15.627], [8.649, 4.478, 15.018], [7.455, 7.378, 11.348], [7.423, 6.284, 16.865], [9.608, 4.882, 17.761], [7.521, 3.205, 14.024], [6.107, 4.181, 17.846], [4.942, 7.474, 14.681], [4.483, 8.226, 16.434], [3.675, 7.938, 18.578], [10.103, 6.511, 12.771], [2.805, 1.559, 14.947], [3.46, 9.974, 12.139], [7.86, 10.182, 18.292], [8.474, 4.065, 12.273], [1.009, 3.251, 19.745], [6.727, 9.871, 13.818], [3.142, 6.041, 14.148]]}, "structure_after_r2SCAN": {"cell_angstrom": [10.5, 10.5, 29.0], "elements": "O O O O O Si Si O O O O O O O Si O O Si O O O Si Si Si Si O O Si O O O Si O Si O O O O O O O Si O O O Si O Si O O Si Si O O Si O Si O O Si Si O O O Si O Si O O Si O Si Hf Hf Hf Hf Hf O O O O Hf O O Hf O Hf Hf Hf O O O O Hf O Hf O O O O O O O O O O O O O O O Hf Hf O Hf O Hf O O O Hf O Hf O O O O Hf O Hf O Hf Hf Hf O O O O O O O O O Hf O O O Rb O Zr O O Zr O Rb Rb O Zr O O Rb Zr", "tags": "111011110011111000011110100010110000011011011000010000010010110001100001212121212122212122111222111222212211211212212212111122111111212212212211111111111111111111", "positions_angstrom": [[5.913, 2.471, 15.376], [4.828, 7.595, 11.431], [2.199, 4.387, 9.899], [6.349, 4.383, 5.649], [7.104, 8.929, 9.259], [3.344, 8.213, 11.821], [2.117, 3.67, 11.402], [5.978, 8.32, 17.571], [3.03, 7.819, 6.001], [0.044, 4.913, 8.379], [10.176, 0.319, 9.781], [9.343, 3.196, 9.782], [8.611, 9.715, 11.587], [2.547, 7.4, 12.941], [2.31, 0.414, 11.433], [4.617, 9.996, 6.169], [5.6, 1.878, 5.655], [1.66, 4.864, 8.435], [2.139, 3.711, 7.403], [3.086, 4.451, 12.422], [2.433, 8.094, 10.475], [5.997, 6.605, 10.826], [2.482, 9.128, 9.241], [7.954, 4.515, 5.913], [5.692, 2.338, 16.962], [3.749, 8.804, 8.35], [10.024, 2.492, 7.335], [2.183, 3.877, 5.782], [5.773, 5.076, 11.264], [4.959, 3.397, 7.728], [0.851, 10.341, 11.988], [9.528, 3.244, 11.393], [3.728, 3.622, 5.352], [8.817, 10.15, 6.049], [9.662, 0.844, 5.317], [1.021, 2.878, 5.187], [1.15, 9.013, 8.348], [4.501, 2.713, 10.206], [6.178, 6.562, 9.206], [2.187, 6.271, 7.84], [0.514, 3.847, 11.728], [5.784, 3.431, 11.062], [5.723, 0.973, 8.128], [9.554, 8.292, 9.722], [2.547, 0.131, 9.852], [6.803, 7.678, 8.2], [1.872, 5.429, 5.374], [10.202, 9.527, 8.831], [5.679, 7.827, 7.031], [5.952, 2.724, 12.468], [5.149, 3.364, 6.1], [10.038, 2.383, 5.707], [9.385, 9.998, 7.55], [8.171, 4.303, 7.528], [5.798, 0.552, 6.546], [6.758, 2.971, 9.771], [9.48, 3.697, 8.276], [8.848, 3.365, 5.167], [8.259, 1.206, 14.284], [4.233, 8.568, 6.836], [8.138, 8.581, 10.486], [9.491, 1.691, 11.893], [7.244, 10.468, 6.166], [8.555, 5.945, 5.396], [9.135, 7.288, 6.116], [2.347, 2.012, 11.661], [5.475, 2.417, 8.9], [8.223, 7.359, 7.475], [0.26, 7.228, 6.293], [1.817, 6.752, 6.329], [8.934, 8.699, 5.314], [9.896, 0.262, 11.373], [0.711, 0.87, 23.198], [5.287, 4.276, 19.553], [3.305, 2.62, 22.114], [2.291, 9.508, 18.308], [8.554, 6.12, 22.09], [3.594, 2.456, 19.99], [2.189, 4.369, 21.818], [6.182, 2.565, 20.072], [7.434, 4.371, 21.806], [2.429, 2.8, 18.347], [4.676, 2.624, 23.587], [7.118, 9.614, 23.624], [5.97, 0.868, 23.21], [8.822, 9.722, 19.908], [3.306, 6.122, 22.111], [9.966, 8.246, 16.253], [8.552, 9.62, 22.089], [1.862, 2.618, 23.635], [6.451, 1.048, 17.697], [3.414, 4.741, 18.899], [5.821, 6.182, 19.627], [5.971, 4.37, 23.207], [9.92, 2.62, 23.565], [0.715, 4.367, 23.2], [8.834, 6.117, 20.018], [8.874, 8.002, 17.987], [4.164, 1.908, 17.491], [4.715, 0.876, 21.628], [4.716, 7.87, 21.627], [7.119, 6.12, 23.621], [1.861, 6.12, 23.627], [8.283, 9.5, 16.059], [7.435, 7.869, 21.803], [9.962, 0.873, 21.609], [3.304, 9.497, 16.487], [0.175, 2.398, 15.544], [9.963, 7.874, 21.61], [1.349, 5.067, 14.448], [1.602, 0.903, 18.123], [5.972, 7.867, 23.205], [10.348, 4.387, 15.736], [7.119, 2.621, 23.623], [0.714, 7.871, 23.198], [1.64, 4.218, 17.11], [3.304, 9.623, 22.11], [4.675, 9.623, 23.582], [0.808, 9.508, 19.695], [1.86, 9.62, 23.631], [5.196, 8.056, 19.493], [8.923, 2.57, 19.968], [5.157, 1.042, 19.549], [6.257, 9.777, 19.684], [9.921, 6.121, 23.565], [4.675, 6.122, 23.587], [0.826, 6.02, 19.45], [9.565, 0.785, 15.732], [0.995, 7.914, 17.649], [2.178, 5.99, 17.939], [9.282, 0.7, 17.774], [9.835, 4.351, 19.48], [8.552, 2.621, 22.09], [10.304, 0.975, 19.506], [2.187, 0.872, 21.815], [9.963, 4.368, 21.612], [3.673, 9.754, 19.796], [2.19, 7.874, 21.817], [4.713, 4.375, 21.628], [0.329, 9.839, 15.354], [9.919, 9.626, 23.564], [7.434, 0.869, 21.812], [3.031, 6.345, 16.105], [10.129, 7.748, 19.522], [9.86, 6.559, 15.404], [8.494, 4.148, 14.97], [7.428, 7.358, 11.319], [7.294, 5.907, 16.749], [9.547, 4.566, 17.565], [7.416, 2.913, 13.93], [5.931, 3.78, 17.68], [4.843, 7.187, 14.543], [4.373, 7.883, 16.312], [3.52, 7.56, 18.431], [10.102, 6.448, 12.608], [2.677, 1.198, 14.869], [3.392, 9.863, 12.17], [7.691, 9.783, 18.111], [8.4, 3.97, 12.228], [0.835, 2.867, 19.532], [6.508, 9.616, 13.733], [3.059, 5.807, 14.034]]}, "run_times": ["melt and quench of 2 cells with the learned potential PET-MAD, 64 runs (162 atoms): 2,123 to 4,220 s each on 4 vCPUs (AMD EPYC, Intel Xeon).", "r²SCAN relaxation, 127 runs (162 atoms): 100 to 1,238 s each on 16 vCPUs (AMD EPYC, Intel Xeon).", "HSE06 single point, 4 runs (162 atoms): 411 to 592 s each on 16 vCPUs (AMD EPYC)."]}